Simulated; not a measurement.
{"formula": "MgMn2WO6", "space_group": "P2_1/c", "property": "effective masses", "method": {"name": "r²SCAN+U without spin–orbit coupling or phonons, as the bare bands' conductivity masses, averaged over each edge's carriers at 300 K", "program": "The DFT code and BoltzTraP2 26.3.1"}, "notes": ["A carrier's mass is the harmonic mean over directions.", "The distance to the next band is the least at one k-point, among the states within 0.1 eV of the edge.", "Spin–orbit coupling on its heavy atoms can change the masses markedly.", "The moments are held in their order, which a real crystal may have lost at 300 K. Another order, even of nearly the same energy, can halve or double a heavy mass.", "These masses can depend strongly on the U, and with the same U two codes differed by a quarter in one of our tests. Real carriers in such a crystal may hop as small polarons, which are left out.", "Coordinates of k are in the reciprocal axes of the conventional cell.", "The remaining notes are on the crystal's structure and ground state.", "In our tests on oxides of divalent Mn or Ni, the gap in r²SCAN with a U was mostly too narrow, by up to 1.8 eV.", "With spin–orbit coupling a gap in r²SCAN+U is usually too narrow, so it needn't be nearer the real one than the gap without.", "r²SCAN+U can choose the wrong magnetic order, or give one to a crystal that really has none."], "caution": "Some of these results are doubtful; see the notes after them.", "values": {"electron_mass_mₑ": 1.8, "electron_masses_by_direction_mₑ": {"at 20° from a": 1.3, "at 20° from the normal to the ab plane": 1.9, "along b": 2.5}, "electron_density_of_states_mass_mₑ": 2.5, "effective_density_of_conduction_states_at_300_K_per_cm3": 9.9e+19, "conduction_bottom_at": "zone-boundary point k = (0.5, 0, −1)", "distance_to_the_next_conduction_band_of_its_spin_eV": 0.12, "hole_mass_mₑ": 5.3, "hole_masses_by_direction_mₑ": {"at 8° from a": 4.1, "at 8° from the normal to the ab plane": 5.6, "along b": 7.1}, "hole_density_of_states_mass_mₑ": 8.1, "effective_density_of_valence_states_at_300_K_per_cm3": 5.8e+20, "valence_top_at": "near k = (0.38, 0.24, −0.49)", "distance_to_the_next_valence_band_of_its_spin_eV": 0.03}, "structure": {"cell": {"a": 5.212, "b": 5.395, "c": 9.237, "beta": 124.37}, "sites": [["Mg", "2a", 0, 0, 0], ["Mn", "4e", 0.2578, 0.0499, 0.7472], ["W", "2d", 0.5, 0, 0.5], ["O", "4e", 0.1433, 0.0559, 0.2618], ["O", "4e", 0.2521, 0.6816, 0.0563], ["O", "4e", 0.3963, 0.2011, 0.0692]], "relaxed_in": "r²SCAN+U (U = 1.7 eV on Mn and 3 eV on W)", "starting_structure": "a calculated one from the Open Quantum Materials Database"}, "ground_state": {"method": "r²SCAN+U", "program": "dft", "energy_above_hull_meV_per_atom": 22, "magnetic_order": "antiferromagnetic"}, "notes_on_the_results": {"notes": ["The valence band comes within 0.02 eV of its top at a point near k = (0.37, 0.25, −0.49) too."], "on_the_method": {"known_error": "We have no test on magnets or on bands as narrow as its holes', whose masses depend strongly on the functional and the U, and whose real carriers often hop as small polarons."}}, "run_times": {"this_property": ["r²SCAN+U single point with band energies, 6 runs (20 atoms, 200 k-points, spin-polarised): from 23 s (bands at 1 k-point) to 61 s (bands at 320 k-points) on 16 vCPUs (AMD EPYC), summing to 4.4 min.", "BoltzTraP2, band interpolation and Boltzmann transport (20 atoms, 16 bands, 659 irreducible k-points): 16 s on 4 vCPUs (AMD EPYC).", "Together these used 71 vCPU-minutes."]}}